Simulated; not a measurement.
{"formula": "Y6AsTe3Se2", "space_group": "C2/m", "property": "relaxed structure and formation energy", "method": {"name": "r²SCAN+rVV10", "program": "dft"}, "notes": ["A learned potential took the relaxation's first steps, and DFT finished it. No distortion of lower symmetry was looked for, except any that an order of spins or orbitals brings, so the crystal may be unstable against one.", "The values with spin–orbit coupling rest on a further run, with no atom moved. All the others leave it out.", "The hull is built from a list of measured and predicted phases of these elements, in the same method. Most of those were relaxed by a learned potential and then loosely by DFT, which in a few left the potential's cell as it was.", "In our tests the cohesive energies of 22 transition metals missed by 0.4 eV per atom on average, and a compound carries its elements' errors in proportion.", "The states at the Fermi level are averaged over about 0.1 eV.", "A label such as Y1 counts that element's sites, in the structure's order.", "Our list of phases has no other structure of this formula, so none was compared."], "structure": {"cell": {"a": 7.238, "b": 12.52, "c": 7.405, "beta": 109}, "sites": [["Y", "4i", 0.2551, 0, 0.7839], ["Y", "8j", 0.2355, 0.1638, 0.2151], ["As", "2a", 0, 0, 0], ["Te", "2d", 0, 0.5, 0.5], ["Te", "4h", 0, 0.1684, 0.5], ["Se", "4g", 0, 0.3337, 0]], "relaxed_in": "r²SCAN+rVV10", "before_relaxation": {"source": "a calculated one from the Alexandria database", "space_group": "C2/m", "cell": {"a": 7.276, "b": 12.597, "c": 7.456, "beta": 108.98}, "sites": [["Y", "4i", 0.2546, 0, 0.7835], ["Y", "8j", 0.2354, 0.1638, 0.2152], ["As", "2a", 0, 0, 0], ["Te", "2d", 0, 0.5, 0.5], ["Te", "4h", 0, 0.1683, 0.5], ["Se", "4g", 0, 0.3338, 0]]}}, "values": {"formation_energy_eV_per_atom": -1.806, "energy_above_hull_meV_per_atom": 23, "cohesive_energy_eV_per_atom": 5.31, "band_gap_eV": 0.0, "states_at_fermi_level_per_eV_per_atom": 0.36, "unenhanced_sommerfeld_coefficient_mJ_per_K2_per_mol_of_atoms": 0.85, "density_g_per_cm3": 6.01, "volume_Å3_per_atom": 26.44, "magnetic_order": "none", "formation_energy_with_spin_orbit_eV_per_atom": -1.801, "band_gap_with_spin_orbit_eV": 0.0, "states_at_fermi_level_with_spin_orbit_per_eV_per_atom": 0.36, "dimensions_of_bonding": 3, "is_polar": false, "nearest_neighbours_Å": {"Y–As": 2.81, "Y–Se": 2.86, "Y–Te": 3.11}, "neighbours": {"Y1": "1 As at 2.81 Å, 2 Se at 2.86 Å and 3 Te (2 at 3.12 and 1 at 3.16 Å) [YAsSe₂Te₃ octahedron, angles 84 to 95°]", "Y2": "1 As at 2.81 Å, 2 Se at 2.86 Å and 3 Te (2 at 3.11 and 1 at 3.15 Å) [YAsSe₂Te₃ octahedron, angles 83 to 95°]", "As": "6 Y at 2.81 Å", "Te1": "6 Y (4 at 3.11 and 2 at 3.16 Å)", "Te2": "6 Y (2 at 3.11, 2 at 3.12 and 2 at 3.15 Å)", "Se": "6 Y at 2.86 Å"}, "shortest_distances_of_other_pairs_Å": {"Y–Y": 3.83}, "lowest_mixture_of_other_formulas": [{"formula": "Y2TeSe", "space_group": "P6_3/mmc", "share_of_atoms": 0.667, "formation_energy_eV_per_atom": -1.85, "structure_is_by_analogy": true}, {"formula": "Y2AsTe", "space_group": "P6_3/mmc", "share_of_atoms": 0.333, "formation_energy_eV_per_atom": -1.787, "structure_is_by_analogy": true}], "energy_above_that_mixture_meV_per_atom": 23}, "notes_on_the_results": {"notes": ["Through its 1 As, 3 Te and 2 Se, each Y shares edges with 12 Y, and corners with 6 Y (Y–As/Se/Te–Y 178 to 180°).", "The formation energy is relative to hcp Y (ferromagnetic in r²SCAN+rVV10, unlike the real metal; the moments lower that metal by about 40 meV per Y atom), grey As, trigonal Te and trigonal Se.", "No lower state came from starting with parallel spins."], "on_the_method": {"known_error": "On compounds with a large volume per atom in our tests, it missed measured formation enthalpies by 0.06 eV per atom and volumes by 1.7% on average. Its competing phases and elements may have used any of our builds. Put on one zero, their energies agreed within 0.13 meV per atom in nine of ten, but about one magnetic run in fifty ended in another state."}}, "run_times": {"relaxation_and_ground_state": ["The learned potential PET-MAD, first guess at the structure, which DFT may not use (12 atoms): 15 s on 4 vCPUs (AMD EPYC).", "r²SCAN+rVV10 single point, 2 runs (12 atoms): 16 s (96 k-points, light settings) and 21 s (30 k-points, spin-polarised) on 4 vCPUs (AMD EPYC).", "r²SCAN+rVV10 single point, 3 runs (12 atoms): from 10 s (96 k-points, spin-polarised, light settings) to 11 s (288 k-points) on 16 vCPUs (AMD EPYC), summing to 31 s.", "r²SCAN+rVV10 relaxation (12 atoms, 5×5×5 k-mesh, 4 steps): 13 s on 16 vCPUs (AMD EPYC).", "r²SCAN+rVV10 single point with band energies (12 atoms, 160 k-points, bands at 241 k-points): 21 s on 16 vCPUs (AMD EPYC).", "r²SCAN+rVV10 single point with density of states (12 atoms, 63 k-points, 504-point k-mesh for the density of states): 13 s on 16 vCPUs (AMD EPYC).", "r²SCAN+rVV10+SOC single point with density of states (12 atoms, 63 k-points, 504-point k-mesh for the density of states): 48 s on 16 vCPUs (AMD EPYC).", "Together these used 37 vCPU-minutes."]}}